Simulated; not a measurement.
{"formula": "Hf2CuAl", "space_group": "Amm2", "property": "electric field gradients and quadrupole couplings", "method": {"name": "r²SCAN", "program": "dft", "known_error": "In our tests on 74 crystals, 83 quadrupole couplings of various elements lay typically 10% from the measured ones, and within 25% four times in five, though small ones can be far off."}, "notes": ["The gradients are for atoms at rest. Vzz is the tensor's principal value of largest size. A coupling is the size of eQVzz/h, for the isotope's tabulated quadrupole moment Q (Stone, IAEA, INDC(NDS)-0833, 2021). A site's number counts its element's sites in the structure's order.", "Spin–orbit coupling is left out, which can move the gradients at and beside Hf. In our tests it moved some heavy elements' by next to nothing, and Bi's in Bi₂Se₃ by over half."], "caution": "Some of these results are doubtful; see the notes after them.", "values": {"sites": {"Hf1": {"Vzz_1e21_V_per_m2": -20.8, "asymmetry": 0.27, "isotope": "177Hf", "quadrupole_coupling_size_MHz": 1699, "highest_NQR_line_MHz": 361}, "Hf2": {"Vzz_1e21_V_per_m2": -17.0, "asymmetry": 0.09, "isotope": "177Hf", "quadrupole_coupling_size_MHz": 1385, "highest_NQR_line_MHz": 296}, "Cu": {"Vzz_1e21_V_per_m2": 5.55, "asymmetry": 0.09, "Vzz_axis": "along b", "isotope": "63Cu", "quadrupole_coupling_size_MHz": 29.5, "highest_NQR_line_MHz": 14.8}, "Al": {"Vzz_1e21_V_per_m2": 2.86, "asymmetry": 0.07, "isotope": "27Al", "quadrupole_coupling_size_MHz": 10.1, "highest_NQR_line_MHz": 3.04}}}, "structure": {"cell": {"a": 4.101, "b": 3.293, "c": 10.653}, "sites": [["Hf", "2a", 0, 0, 0], ["Hf", "2b", 0.5, 0, 0.3266], ["Cu", "2a", 0, 0, 0.7337], ["Al", "2b", 0.5, 0, 0.5994]], "relaxed_in": "r²SCAN", "starting_structure": "a calculated one from the Alexandria database"}, "ground_state": {"method": "r²SCAN", "program": "dft", "energy_above_hull_meV_per_atom": 79, "magnetic_order": "none"}, "notes_on_the_results": {"notes": ["By Löwdin's projections, Cu's d orbitals hold 9.63 electrons, and dxy + dx²−y² − (dxz + dyz)/2 − dz² is −0.03, with z along the axis of Vzz. These counts move charge from anions to cations, so they compare only between sites with like neighbours, and to about 0.03 electron. A positive imbalance makes Vzz more positive, but uneven p orbitals, which aren't counted, often outweigh it.", "At Hf1, Hf2 and Al, a coarser mesh of k-points may change the gradient by up to a quarter, or by 0.04 × 10²¹ V/m² where it is small."]}, "run_times": {"this_property": ["r²SCAN single point with electric field gradients, 2 runs (4 atoms): 26 s (5,760 k-points) and 53 s (14,592 k-points) on 16 vCPUs (AMD EPYC).", "r²SCAN single point (4 atoms, 2,880 k-points): 49 s on 4 vCPUs (AMD EPYC).", "Together these used 24 vCPU-minutes."]}}